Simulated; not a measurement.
{"formula": "C24H22Br6N4O2Pt", "space_group": "P-1", "property": "spin–orbit splittings at the band edges", "method": {"name": "r²SCAN with spin–orbit coupling", "program": "dft", "known_error": "In our tests on 11 semiconductors with no atom heavier than tellurium, r²SCAN's split-off energies were typically 5% under the measured ones (in Carrier and Wei, arXiv:cond-mat/0403409), while its gaps are usually too narrow, and its spin splittings have had only one test against measurement (Sakano et al., arXiv:1205.3005)."}, "notes": ["The bands, and so the gap, were made self-consistent with spin–orbit coupling, with no atom moved.", "The crystal has an inversion, which with time reversal keeps every level twofold, so no band's spins are split.", "Coordinates of k are in the reciprocal axes of the conventional cell.", "The remaining notes are on the crystal's structure and ground state.", "In a crystal of molecules, the gap in r²SCAN+rVV10 was typically 35 to 45% narrower than by G₀W₀ in our tests."], "structure": {"cell": {"a": 8.198, "b": 9.36, "c": 9.523, "alpha": 82.74, "beta": 72.39, "gamma": 76.35}, "sites": [["N", "2i", 0.3271, 0.2801, 0.4159], ["N", "2i", 0.4506, 0.26, 0.6616], ["H", "2i", 0.091, 0.6597, 0.2813], ["H", "2i", 0.11, 0.7707, 0.4971], ["H", "2i", 0.1443, 0.4336, 0.1457], ["H", "2i", 0.1968, 0.7418, 0.7283], ["H", "2i", 0.2517, -0.0295, 0.5713], ["H", "2i", 0.2911, 0.195, 0.2415], ["H", "2i", 0.3562, 0.0757, 0.4623], ["H", "2i", 0.3338, 0.5854, 0.904], ["H", "2i", 0.4196, 0.865, 0.1964], ["H", "2i", 0.4999, 0.1724, 0.5921], ["H", "2i", 0.4983, 0.6632, 0.0252], ["Pt", "1a", 0, 0, 0], ["C", "2i", 0.1571, 0.5537, 0.3186], ["C", "2i", 0.1877, 0.43, 0.2431], ["C", "2i", 0.1775, 0.6649, 0.5337], ["C", "2i", 0.2112, 0.542, 0.4471], ["C", "2i", 0.2256, 0.6498, 0.6601], ["C", "2i", 0.2719, 0.2951, 0.2966], ["C", "2i", 0.2985, 0.4014, 0.4904], ["C", "2i", 0.3153, 0.511, 0.7068], ["C", "2i", 0.3553, 0.3887, 0.6204], ["C", "2i", 0.368, 0.4916, 0.8367], ["C", "2i", 0.4592, 0.3568, 0.8758], ["C", "2i", 0.502, 0.2416, 0.7835], ["O", "2i", 0.3367, 0.9748, 0.4754], ["Br", "2i", 0.0392, 0.259, 0.9643], ["Br", "2i", 0.0516, 0.9807, 0.2467], ["Br", "2i", 0.3196, 0.9169, 0.8849]], "relaxed_in": "r²SCAN+rVV10", "starting_structure": "a measured one from the Crystallography Open Database"}, "values": {"r²SCAN_gap_without_the_coupling_eV": 2.15, "r²SCAN_gap_with_the_coupling_eV": 2.05, "valence_top_at": "zone-boundary point k = (0.5, 0, 0.5)", "conduction_bottom_at": "Γ", "valence_spin_splitting_meV": 0, "valence_spin_splitting_coefficient_α_eV_Å": 0, "conduction_spin_splitting_meV": 0, "conduction_spin_splitting_coefficient_α_eV_Å": 0}, "ground_state": {"method": "r²SCAN+rVV10", "program": "dft", "energy_above_hull_meV_per_atom": 202, "magnetic_order": "none"}, "notes_on_the_results": {"notes": ["Without the coupling, neither edge is a threefold level that lies clear of the other bands, so no split-off energy is given."]}, "run_times": {"this_property": ["r²SCAN single point, 2 runs (59 atoms): 12 s (18 k-points) and 34 s (72 k-points) on 16 vCPUs (Intel Xeon).", "r²SCAN single point with band energies, 2 runs (59 atoms, 18 k-points, bands at 69 k-points): 28 to 51 s each on 16 vCPUs (Intel Xeon).", "r²SCAN+SOC single point with band energies (59 atoms, 18 k-points, with a search for the band edges over many further k-points): 32 s on 16 vCPUs (Intel Xeon).", "Together these used 42 vCPU-minutes."]}}